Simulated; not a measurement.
{"formula": "Li3NbO4", "space_group": "P2/c", "property": "doping limits", "method": {"name": "r²SCAN supercells of the charged native defects, at one k-point, corrected for their size, and set against HSE06's band edges", "program": "VASP 6.6.1, with our DFT code for the band edges and the permittivity, and pydefect 0.10.1 for the correction", "known_error": "Where two crystals' limits differed by 0.75 eV or more, the one with the lower value had reached the higher measured carrier density in 26 of 26 p-type pairs, mostly against three oxides, and 36 of 47 n-type ones, and in wide gaps the limits can be too hopeful by 0.7 eV or more."}, "notes": ["The limits are from vacancies of Li, Nb and O; interstitial Li, Nb and O; the antisites O on Li, O on Nb, Li on O, Nb on O, Nb on Li and Li on Nb. Net charges are in brackets, with any spin. With its electrons paired, each is taken at its usual charges, or, if it has none, at growing charges of both signs, up to one that is too great for it, and beyond 4 only as far as its ions' full charges lead. Unpaired electrons are tried where one of those states has a level for them. A listed state needn't be the defect's stable one anywhere in the gap, and at a high charge may include carriers that the host traps beside it. The supercell has 96 atoms, and its images lie 9.8 Å apart. There, at one mean-value k-point, away from Γ, VASP relaxed 111 defect structures with PBEsol, and then, with r²SCAN, each defect's best at each charge that it held. A relaxation stops, often at its first step in the second functional, once it is predicted to gain under 4 meV more in the first or 8 meV in the second, and that gain is counted. One that runs out of steps may have up to 50 meV left. The size correction (after Kumagai and Oba) uses a static permittivity of 15 to 29 by axis.", "A limit is the Fermi level at which the first of these native defects costs nothing, and says nothing of whether a dopant dissolves or is shallow.", "Aligned by the mean electrostatic potential, HSE06's valence-band top lies 0.76 eV below r²SCAN's, and its conduction-band bottom 0.40 eV above r²SCAN's, whose gap is 4.32 eV with the supercell's settings. HSE06 can make a gap this wide too narrow, and both limits too hopeful. In our tests the limits were up to 0.7 eV too hopeful in main-group oxides and nitrides, and the gaps fell shortest in salts, while those of titanates and a tantalate were about right. The chemical potentials are bounded by the crystal's competing phases, calculated in our DFT code with r²SCAN at 0 K, and by O₂ at 1000 K and 1 bar, with free energies from CODATA and the NIST-JANAF tables. Any lower form of its own formula is ignored.", "The remaining notes are on the crystal's structure and ground state.", "In a wide-gap oxide of Ti, V, Nb, Ta, Mo or W, the gap in r²SCAN is typically 0 to 15% below the measured edge of absorption, by our tests."], "caution": "Some of these results are doubtful; see the notes after them.", "structure": {"cell": {"a": 5.11, "b": 6.009, "c": 5.109, "beta": 108.78}, "sites": [["Li", "2e", 0, 0.0884, 0.25], ["Li", "2e", 0, 0.6283, 0.25], ["Li", "2f", 0.5, 0.8713, 0.25], ["Nb", "2f", 0.5, 0.3416, 0.25], ["O", "4g", 0.257, 0.136, 0.0172], ["O", "4g", 0.2749, 0.3901, 0.4976]], "relaxed_in": "r²SCAN", "starting_structure": "a calculated one from the Open Quantum Materials Database"}, "values": {"host_band_gap_eV": 5.48, "p_type_limit_above_valence_band_eV": null, "n_type_limit_below_conduction_band_eV": 0.57, "growth_for_these_limits": "the best for each doping", "are_only_lower_bounds": true}, "ground_state": {"method": "r²SCAN", "program": "our DFT code", "energy_above_hull_meV_per_atom": 6, "magnetic_order": "none"}, "notes_on_the_results": {"notes": ["p-type limit: not settled, since the whole cell rearranged around one form of Nb on O (7+), which might pin first. The structures that did settle put it at 1.57 eV or more, counted from the valence-band top into the gap. With the Fermi level at that value, Nb on Li (4+) and interstitial Li (+) cost nothing. This is with chemical potentials, counted from the elements at 0 K, of −2.67 eV for Li, −8.57 eV for Nb and −1.10 eV for O, in equilibrium with O₂ gas at 1000 K and 1 bar.", "In that growth, with the Fermi level at the valence-band top, the formation energies, in the order in which the donors would pin it, are −6.29 eV for Nb on Li (4+), −1.57 eV for interstitial Li (+), −2.55 eV for the O vacancy (2+), −8.50 eV for Nb on O (7+), −3.64 eV for Li on O (3+), −5.65 eV for interstitial Nb (5+), −2.95 eV for Nb on Li (3+, spin 1/2), −5.67 eV for Nb on O (6+, spin 1/2), −2.79 eV for interstitial Nb (4+, spin 1/2), −2.44 eV for Nb on O (5+), −0.03 eV for Li on O (2+, spin 1/2), 0.72 eV for Nb on O (4+, spin 1/2), 1.19 eV for O on Li (3+), 1.63 eV for O on Li (2+, spin 1/2), 1.26 eV for the O vacancy (+, spin 1/2), 4.31 eV for Nb on O (3+, spin 1), 2.79 eV for O on Li (+), 3.60 eV for Li on O (+), 8.05 eV for Nb on O (2+, spin 1/2) and 12.05 eV for Nb on O (+, spin 1). Nb on Li (4+) has 6 O at 1.98 to 2.10 Å, where Li had 6 O at 2.06 to 2.39 Å.", "n-type limit: 0.57 eV, counted from the conduction-band bottom into the gap. With the Fermi level there, Li on Nb (4−) costs nothing. This is in the growth that favours n-type doping most, with chemical potentials, counted from the elements at 0 K, of −1.02 eV for Li, −0.90 eV for Nb and −4.26 eV for O, in equilibrium with solid Li₈Nb₂O₉ from the Materials Project and solid LiNbO₂ from the Materials Project.", "In that growth, with the Fermi level at the conduction-band bottom, the formation energies, in the order in which the acceptors would pin it, are −2.28 eV for Li on Nb (4−), −0.46 eV for the Li vacancy (−), −0.76 eV for the Nb vacancy (5−), 0.14 eV for Li on Nb (3−, spin 1/2), 1.08 eV for the Nb vacancy (4−, spin 1/2), 1.33 eV for Li on O (3−), 1.53 eV for interstitial O (3−, spin 1/2), 1.59 eV for O on Li (3−), 3.43 eV for O on Nb (5−), 1.80 eV for Li on O (2−, spin 1/2), 1.94 eV for interstitial O (2−), 4.13 eV for Nb on O (4−, spin 1/2), 5.25 eV for O on Nb (4−, spin 1/2), 4.50 eV for Nb on O (3−), 3.45 eV for O on Li (2−, spin 1/2), 7.18 eV for O on Nb (3−), 2.44 eV for Li on O (−), 5.46 eV for Nb on O (2−, spin 1/2), 4.23 eV for interstitial O (−, spin 1/2), 9.71 eV for O on Nb (2−, spin 1/2), 5.10 eV for O on Li (−), 6.23 eV for Nb on O (−) and 13.61 eV for O on Nb (−). Li on Nb (4−) has 4 O at 1.94 to 2.15 Å, where Nb had 6 O at 1.88 to 2.15 Å (of which 2 O are now 2.37 Å away).", "O on Nb (+) is left out, since it doesn't hold that charge here, and takes electrons from the valence band or from distant atoms. O on Nb (7−) and O on Nb (6−) are left out, since each doesn't hold that charge here, and gives electrons to the conduction band or to distant atoms. Whether a defect holds a charge was tested only in PBEsol or r²SCAN, so a state that is left out might be held with the Fermi level between r²SCAN's band edge and HSE06's.", "A self-trapped electron in the perfect crystal, which isn't counted here, costs nothing with the Fermi level 0.81 eV below the conduction-band bottom, so by this method it pins the Fermi level there first.", "The remaining notes are on the crystal's structure and ground state.", "The crystal lies 6 meV per atom above another structure of this formula, a measured one (COD 2009724) in space group I-43m."]}, "run_times": {"this_property": ["Our DFT code, r²SCAN single point (16 atoms, 60 k-points): 5 s on 4 vCPUs (Intel Xeon).", "Our DFT code, HSE06 single point with band energies (16 atoms, 45 k-points, bands at 6 k-points): 29 s on 16 vCPUs (AMD EPYC).", "Our DFT code, r²SCAN single point with band energies (16 atoms, 144 k-points, bands at 4 k-points): 9 s on 4 vCPUs (Intel Xeon).", "Our DFT code, r²SCAN DFPT Γ-point phonons, permittivity and Born charges with their ground state (16 atoms, 60 k-points, further k-points of its own for the field's response): 24 s on 16 vCPUs (AMD EPYC).", "pydefect, finite-size charge corrections, 156 runs: 2 to 6 s each on 4 vCPUs, summing to 7.0 min.", "Its runs, timed or not, include those on the perfect crystal, and any on an element, but not those behind its hull of competing phases."]}}